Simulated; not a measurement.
{"formula": "ThRu4B4", "space_group": "I4_1/acd", "property": "plasma frequency and Fermi velocity", "method": {"name": "r²SCAN", "program": "The DFT code and BoltzTraP2 26.3.1", "known_error": "In our tests on 28 metals, its plasma frequencies missed the measured ones by 13% in the median and were mostly too high, most of all in the magnets Fe and FeSn, at 1.7 and 2.6 times the measured."}, "notes": ["BoltzTraP2 interpolated the bands from 148 irreducible k-points. The sums over the Fermi surface are at 300 K, without spin–orbit coupling. The plasma frequency is Drude's, unscreened. All electrons are taken to have one mean free path λ, which isn't calculated. Correlations that make electrons heavier are left out."], "values": {"plasma_frequency_eV": 1.44, "rms_fermi_velocity_1e5_m_per_s": 2.71, "resistivity_times_mean_free_path_1e-16_ohm_m2": 76.2, "lowest_plasma_frequency_eV": 1.24, "highest_plasma_frequency_eV": 1.76, "resistivity_times_mean_free_path_along_best_axis_1e-16_ohm_m2": 64.1, "resistivity_times_mean_free_path_along_worst_axis_1e-16_ohm_m2": 84.2}, "structure": {"origin_choice": 2, "cell": {"a": 7.534, "c": 15.165}, "sites": [["Th", "8b", 0, 0.25, 0.125], ["Ru", "32g", 0.1142, 0.1045, 0.4362], ["B", "32g", 0.1467, 0.0837, 0.2928]], "relaxed_in": "r²SCAN", "starting_structure": "a calculated one from the Materials Project"}, "ground_state": {"method": "r²SCAN", "program": "dft", "energy_above_hull_meV_per_atom": 0, "magnetic_order": "none"}, "notes_on_the_results": {"notes": ["The plasma frequency is 1.24 eV in the ab plane and 1.76 along c, with a root mean square of 1.44. On their own k-mesh, these sums have 0.13 states per eV and atom at the Fermi level.", "The resistivity times λ is 84.2 × 10⁻¹⁶ Ω m² in the ab plane and 64.1 along c, with a harmonic mean of 76.2."]}, "run_times": {"this_property": ["r²SCAN single point with band energies, 5 runs (36 atoms, 147 k-points): from 19 s (bands at 27 k-points) to 99 s (bands at 320 k-points) on 16 vCPUs (AMD EPYC), summing to 5.0 min.", "BoltzTraP2, band interpolation and Boltzmann transport, 3 runs (36 atoms, 11 bands): from 3 s (27 irreducible k-points) to 5 s (66 irreducible k-points) on 4 vCPUs (AMD EPYC), summing to 11 s.", "Together these used 82 vCPU-minutes."]}}